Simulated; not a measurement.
{"formula": "PrRu4P12", "space_group": "Im-3", "property": "relaxed structure and ground state", "method": {"name": "r²SCAN", "program": "our DFT code", "in_general": "The crystal is relaxed with density functional theory in our DFT code, a plane-wave PAW code, using r²SCAN, a meta-GGA functional, with spin. DFT starts from a learned potential's guess (PET-MAD or PET-OMat) where that lies near the starting structure, and from the starting structure too where the guess goes far. A few collinear magnetic orders are tried wherever a moment survives, and the relaxation keeps the starting symmetry unless such an order lowers it. All this is at 0 K, for perfectly ordered crystals, without zero-point energy, spin–orbit coupling, a Hubbard U or long-range dispersion forces.", "caveats": ["Holding 4f in the core leaves false steps in formation energy. Beyond La's own error against measurement, our sesquioxides in plain r²SCAN are bound too weakly by 0.4 eV for each Pr, 0.25 for Nd and 0.1 for Sm, and too strongly by up to 0.1 for Tb to Er and 0.2 for Tm.", "The steps are smaller in alloys. The energy above competing phases mostly cancels these steps. A frozen 4f shell overstates the lanthanides' contraction. In our r²SCAN tests against measured cells, insulators' volumes were typically 2% too large with Pr or Nd and 1 to 2% too small with Dy to Tm, against 0.5% too large with Y, La or Lu.", "Our PAW files hold the 4f electrons of Pr in the core, as those of a trivalent ion, so its 4f moments and levels are left out unless a method treats that shell by name."]}, "notes": ["Pr is calculated as trivalent, with its 4f electrons held in the core, so their moment and levels are left out. Its PAW file is pslibrary's, regenerated by Quantum ESPRESSO 7.5's atomic code with an added f projector that was set by agreement with VASP.", "Holding 4f in the core leaves false steps in formation energy. Beyond La's own error against measurement, our sesquioxides in plain r²SCAN are bound too weakly by 0.4 eV for each Pr, 0.25 for Nd and 0.1 for Sm, and too strongly by up to 0.1 for Tb to Er and 0.2 for Tm. Gd's and Lu's, with 4f in the valence, are 0.15 and 0.2 too weak on that scale. The steps are smaller in alloys. The energy above competing phases mostly cancels these steps. A frozen 4f shell overstates the lanthanides' contraction. In our r²SCAN tests against measured cells, insulators' volumes were typically 2% too large with Pr or Nd and 1 to 2% too small with Dy to Tm, against 0.5% too large with Y, La or Lu."], "values": {"volume_Å3_per_atom": 15.51, "density_g_per_cm3": 5.77, "formation_energy_eV_per_atom": -0.745, "band_gap_eV": 0.0, "magnetic_order_without_4f_moments": "none"}, "structure": {"cell": {"a": 8.079}, "sites": [["Pr", "2a", 0, 0, 0], ["Ru", "8c", 0.25, 0.25, 0.25], ["P", "24g", 0, 0.1436, 0.3581]], "relaxed_in": "r²SCAN", "starting_structure": "a calculated one from the Materials Project", "before_relaxation": {"space_group": "Im-3", "cell": {"a": 8.072}, "sites": [["Pr", "2a", 0, 0, 0], ["Ru", "8c", 0.25, 0.25, 0.25], ["P", "24g", 0, 0.1434, 0.3584]]}}, "notes_on_the_results": {"notes": ["Relaxed PrRu₄P₁₂: space group Im-3, 17 atoms in the primitive cell, 15.51 Å³ per atom, 5.77 g/cm³", "Neighbours: Pr has 12 P at 3.12 Å and 8 Ru at 3.50 Å. Ru has 6 P at 2.36 Å and 2 Pr at 3.50 Å [RuP₆ octahedron, angles 82 to 98°]. P has 2 P at 2.29 and 2.32 Å, 2 Ru at 2.36 Å and 1 Pr at 3.12 Å.", "Formation energy: −0.745 eV per atom, from double hcp Pr (space group P6_3/mmc), hcp Ru (space group P6_3/mmc) and black P (space group Cmce; measured enthalpies usually start from red P or else from white P, which lies higher).", "Magnetism: no moments survive from a start with parallel spins. Pr's 4f moment is left out, since its 4f electrons are held in the core.", "Band gap (r²SCAN): none, so it is a metal. The density of states at the Fermi level, averaged over about 0.1 eV, is 0.25 per eV per atom."]}, "run_times": {"this_calculation": ["The learned potential PET-OMat, first guess at the structure, which DFT may not use (17 atoms): 8 s on 4 vCPUs (AMD EPYC).", "Our DFT code, r²SCAN single point, 4 runs (17 atoms): from 9 s (5×5×5 k-mesh, light settings) to 15 s (7×7×7 k-mesh) on 4 vCPUs (AMD EPYC), summing to 53 s.", "Our DFT code, r²SCAN relaxation (17 atoms, 6×6×6 k-mesh, 5 steps): 13 s on 16 vCPUs (AMD EPYC).", "Our DFT code, r²SCAN single point with band energies (17 atoms, 6×6×6 k-mesh, bands at 57 k-points): 8 s on 16 vCPUs (AMD EPYC).", "Together these used 9.7 vCPU-minutes."]}}